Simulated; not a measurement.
{"formula": "Mn13Fe2", "space_group": "P-1", "property": "orbital make-up of the electronic states", "method": {"name": "r²SCAN, with Löwdin's projections of the states", "program": "our DFT code", "known_error": "In our tests on 61 crystals, our DFT code and VASP agreed within 0.05 eV on a centre and 1 point on a share nine times in ten, but another choice of orbitals often changes a share by 10 to 60% of itself, and typically moves a centre by 0.1 eV, or by 0.3 for an early metal's d and 0.7 for a metal's p."}, "notes": ["Our DFT code projects the states on free atoms' orbitals, made orthogonal by Löwdin's method, and our own script averages over energy, so counts and shares are approximate.", "A shell's centre is the mean energy of the middle 80% of its filled states, over all its element's atoms, and its marks are the means around their 10% and 90% points. Its count includes its share of the bonds, so a formally empty shell has one too.", "Energies are from the Fermi level, and states are counted down to −12 eV. A shell may have gaps between its marks, so its centre is a mean and needn't be a level. Weight in a distant band can pull a mark far out, and the centre too.", "Densities of states are of both spins, and are converged to about 5%, except beside narrow peaks and in dips. Those at the Fermi level are averaged over about 0.1 eV, so beside a steep edge they take in its tail.", "The rest of the states lies in shells that aren't named, such as most elements' outer s, or in no orbital, as between the atoms. Most metals' empty p shells aren't projected on, so their neighbours' counts and shares take in part of that weight.", "The remaining notes are on the crystal's structure and ground state.", "r²SCAN puts the magnetic metals Cr, Fe and Co too low in energy beside many of their compounds, so one that has been made can seem unstable, most of all where that element is among its competing phases.", "r²SCAN can give a metal moments that are too large, or that the real one lacks, and can choose the wrong order.", "r²SCAN's large moments on Mn made several metals' volumes over 5% too large in our tests."], "caution": "The crystal's structure or ground state is in some doubt; see the notes after the results.", "values": {"filled_shells": {"Mn 3d": {"electrons_per_atom": 5.6, "centre_eV": -3.36, "lower_mark_eV": -4.6, "upper_mark_eV": -1.3}, "Fe 3d": {"electrons_per_atom": 6.8, "centre_eV": -2.47, "lower_mark_eV": -4.5, "upper_mark_eV": -0.8}}, "states_at_the_fermi_level_per_eV_per_atom": 0.56, "mean_states_per_eV_per_atom_in_ranges_from_the_fermi_level": {"−1.5 to 0 eV": 0.74, "−0.3 to 0 eV": 0.59, "0 to 0.3 eV": 0.67, "0 to 1.5 eV": 1.19}, "shares_at_the_fermi_level_percent": {"Mn 3d": 65, "Fe 3d": 7, "the rest": 28}, "states_at_the_fermi_level_per_eV_per_atom_of_its_element": {"Mn 3d": 0.42, "Fe 3d": 0.29}}, "structure": {"cell": {"a": 6.607, "b": 5.088, "c": 8, "alpha": 114.37, "beta": 120.25, "gamma": 78.71}, "sites": [["Mn", "1a", 0, 0, 0], ["Mn", "2i", 0.0733, 0.4633, 0.3344], ["Mn", "2i", 0.1287, 0.9347, 0.664], ["Mn", "2i", 0.1937, 0.3989, -0.0032], ["Mn", "2i", 0.3328, 0.3354, 0.6711], ["Mn", "2i", 0.3969, 0.8011, 1.0025], ["Mn", "2i", 0.4676, 0.2745, 0.3313], ["Fe", "2i", 0.2961, 0.8827, 0.3533]], "relaxed_in": "r²SCAN", "starting_structure": "a calculated one from the Alexandria database"}, "ground_state": {"method": "r²SCAN", "program": "our DFT code", "energy_above_hull_meV_per_atom": 40, "magnetic_order": "antiferromagnetic"}, "notes_on_the_results": {"notes": ["Within 1.5 eV of the Fermi level the density of states, per eV and atom and averaged over about 0.1 eV, is highest (1.68) at the upper end of that range. Within 1.5 eV of the Fermi level it is lowest (0.49) at −1.35 eV.", "The remaining notes are on the crystal's structure and ground state.", "The crystal's relaxation moved far from the starting structure."]}, "run_times": {"this_property": ["Our DFT code, r²SCAN single point with density of states (30 atoms, 144 k-points, 968-point k-mesh for the density of states, spin-polarised): 11 min on 16 vCPUs (AMD EPYC)."]}}